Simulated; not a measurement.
{"material": "Pm-3m ScRh₃(111) on Pmmn Cu₃Sn(100)", "family": "joints between two conductors", "design": {"substrate": "Cu3Sn", "film": "ScRh3", "fit": 1}, "method": "One abrupt interface between two stoichiometric slabs in vacuum, at 0 K, with the film strained to the substrate. Indices are on the axes of each space group's standard setting. Each crystal was relaxed beforehand in r²SCAN+rVV10 in VASP. The learned potential PET-MAD ranked its faces and endings, and with D3 chose the arrangement, and but for magnetic metals and some other magnets set the film's thinning and inner displacements and each slab's far face, which DFT holds as they are. r²SCAN+rVV10 in our DFT code (PAW, 480 eV, dipole correction) relaxed up to 6 Å on each side of the interface, and the same atoms of each slab alone, for up to three pairs of endings. The values are those of the pair with the highest work of separation less the cost of its two cuts, which is the potential's less what the bare slabs gain in DFT.", "check_against_measurements": {"summary": "The works were compared with published values for 30 pairs. The 6 pairs of solid elements, whose values rest on estimated surface energies, were 0.27 J/m² off (root mean square), but the 24 of a metal on a carbide, nitride or boride, mostly measured as liquid drops and then raised by 28% (the median by which the solid metals' calculated surface energies exceed their liquids' measured surface tensions), were 1.3 J/m² too high on average, and their differences hardly beat predicting none (1.15 against 1.26 J/m²). The work functions of 41 faces, nearly all of elements, were 0.31 eV off, and 0.11 eV too low on average. Works between other compounds, and the distance, are unchecked. About a fifth of the library was added after this comparison: most of its magnets, ordered alloys and semimetals, every crystal of over 24 atoms, and those with Pr, Nd or a noble gas.", "properties": {"work of separation": {"bar": "missed, with an error in a change of 1.18 J/m², against a bar of 0.45 and 1.44 for predicting no change", "least_change_taken_as_resolved": "1.45 J/m²"}, "contact potential": {"bar": "missed, with an error in a change of 0.41 eV, against a bar of 0.30 and 0.82 for predicting no change", "least_change_taken_as_resolved": "0.45 eV"}}}, "warnings": ["Nothing tests how far the two crystals would react in time, or whether this interface could be grown. Other faces, endings or oxygen contents can give very different values."], "substrate": {"formula": "Cu3Sn", "space_group": "Pmmn", "lattice_lengths_A": [4.282, 5.459, 4.757], "face": "(100)", "cells_in_the_ending": 1, "outer_planes_before_relaxing": "Cu₃Sn, Cu₃Sn at 2.1 Å", "on_the_relaxed_bare_face": "each element's outermost atom lies at a depth of 0.0 Å for Sn and 0.3 Å for Cu", "bare_work_function_eV": 4.75}, "film": {"formula": "ScRh3", "space_group": "Pm-3m", "lattice_lengths_A": [3.891, 3.891, 3.891], "face": "(111)", "cells_in_the_ending": 1, "outer_planes_before_relaxing": "ScRh₃, ScRh₃ at 2.2 Å", "on_the_relaxed_bare_face": "each element's outermost atom lies at a depth of 0.0 Å for Sc and 0.1 Å for Rh", "note": "The lattice lengths are the unstrained crystal's, and the bare levels the strained film's.", "bare_work_function_eV": 4.34}, "fit": "2 cells of ScRh₃(111) on 2 of Cu₃Sn(100), with [10-1] along [010], in 51.9 Å² and 96 atoms; the film is strained by −0.2% and −0.8% in the plane and +0.5% along its normal", "values": {"work_of_separation_J_per_m2": 3.6, "shortest_distance_across_A": 2.63, "contact_potential_eV": -0.41}, "standard_errors": {}, "definitions": {"work_of_separation_J_per_m2": "The energy to part the interface into two relaxed slabs, with the film still strained.", "shortest_distance_across_A": "The shortest distance between an atom of the substrate and one of the film.", "contact_potential_eV": "The film's work function less the substrate's, on the bare faces that join."}, "search": ["the learned potential PET-MAD, with D3's dispersion, relaxed 32 placings, and has a work of separation of 3.79 J/m² for this one", "Cu₃Sn ends, before relaxing and in one cell of its face, in Cu₃Sn, Cu₃Sn at 2.1 Å", "ScRh₃ ends, before relaxing and in one cell of its face, in ScRh₃, ScRh₃ at 2.2 Å"], "other_endings": [], "bonding": "shortest distance across 2.63 Å (Rh–Cu, the film's atom first); contacts within 1.17 times their covalent radii and 0.7 Å of both atoms' shortest: Rh–Cu 25.0 per nm² at 2.63–2.71 Å, Rh–Sn 9.6 per nm² at 2.66–2.71 Å, Sc–Cu 9.6 per nm² at 2.80–2.90 Å, Sc–Sn 1.9 per nm² at 2.93 Å", "structure": {"cell_A": [[0.0, 5.459, 0.0], [-9.513, 0.0, 0.0], [0.0, 0.0, 38.4]], "symbols": "Cu Cu Cu Sn Cu Cu Cu Sn Cu Cu Cu Sn Cu Cu Cu Sn Cu Cu Cu Sn Cu Cu Cu Sn Cu Cu Cu Sn Cu Cu Cu Sn Cu Cu Cu Sn Cu Cu Cu Sn Cu Cu Cu Sn Cu Cu Cu Sn Sc Rh Rh Rh Sc Rh Rh Rh Sc Rh Rh Rh Sc Rh Rh Rh Sc Rh Rh Rh Sc Rh Rh Rh Sc Rh Rh Rh Sc Rh Rh Rh Sc Rh Rh Rh Sc Rh Rh Rh Sc Rh Rh Rh Sc Rh Rh Rh", "substrate_atoms": 48, "positions_from_the_learned_potential_A": [[-0.94, 0.0, 7.36], [-3.13, 1.41, 7.36], [-3.13, 4.05, 7.36], [-0.77, 2.73, 7.02], [-3.89, 2.73, 9.43], [-1.6, 1.42, 9.42], [-1.6, 4.04, 9.41], [-3.98, 0.0, 9.42], [-0.96, 5.46, 11.53], [-3.12, 1.39, 11.55], [-3.12, 4.07, 11.55], [-0.75, 2.73, 11.59], [-3.8, 2.73, 13.69], [-1.64, 1.34, 13.68], [-1.64, 4.12, 13.68], [-4.01, 0.0, 13.67], [-0.98, 0.0, 15.81], [-3.13, 1.38, 15.8], [-3.13, 4.09, 15.8], [-0.75, 2.73, 15.78], [-3.82, 2.73, 17.91], [-1.61, 1.42, 17.93], [-1.61, 4.04, 17.93], [-4.0, 0.0, 17.98], [-5.69, 0.0, 7.36], [-7.88, 1.41, 7.36], [-7.89, 4.05, 7.36], [-5.52, 2.73, 7.02], [-8.65, 2.73, 9.43], [-6.36, 1.42, 9.42], [-6.36, 4.04, 9.41], [-8.73, 0.0, 9.42], [-5.71, 5.46, 11.53], [-7.87, 1.39, 11.55], [-7.87, 4.07, 11.55], [-5.51, 2.73, 11.59], [-8.55, 2.73, 13.68], [-6.39, 1.34, 13.68], [-6.38, 4.11, 13.68], [-8.77, 5.46, 13.66], [-5.71, 5.46, 15.8], [-7.87, 1.39, 15.77], [-7.87, 4.07, 15.77], [-5.5, 2.73, 15.82], [-8.69, 2.73, 17.97], [-6.42, 1.38, 17.91], [-6.42, 4.08, 17.91], [-8.74, 5.46, 17.87], [-3.99, 5.46, 31.38], [-1.62, 1.37, 31.29], [-3.98, 2.73, 31.29], [-1.62, 4.09, 31.29], [-2.42, 2.73, 29.09], [-4.78, 1.35, 29.12], [-2.43, 5.46, 29.12], [-4.79, 4.1, 29.12], [-5.59, 2.73, 26.87], [-3.21, 4.09, 26.87], [-5.59, 5.46, 26.87], [-3.21, 1.36, 26.87], [-4.02, 0.0, 24.64], [-1.63, 1.36, 24.62], [-4.01, 2.73, 24.61], [-1.63, 4.09, 24.63], [-2.41, 2.73, 22.39], [-4.8, 1.35, 22.37], [-2.45, 5.46, 22.4], [-4.8, 4.1, 22.37], [-5.59, 2.73, 20.2], [-3.21, 4.08, 20.11], [-5.64, 5.46, 20.09], [-3.21, 1.38, 20.12], [-8.75, 2.73, 31.38], [-6.37, 4.1, 31.29], [-8.74, 5.46, 31.29], [-6.37, 1.36, 31.29], [-7.17, 5.46, 29.09], [-0.03, 4.08, 29.12], [-7.18, 2.73, 29.12], [-0.03, 1.37, 29.12], [-0.83, 5.46, 26.87], [-7.97, 1.36, 26.87], [-0.83, 2.73, 26.87], [-7.97, 4.09, 26.87], [-8.76, 2.73, 24.64], [-6.39, 4.09, 24.61], [-8.76, 5.46, 24.62], [-6.39, 1.36, 24.62], [-7.19, 0.0, 22.37], [-0.04, 4.08, 22.38], [-7.19, 2.73, 22.37], [-0.04, 1.37, 22.39], [-0.9, 0.0, 20.29], [-7.99, 1.38, 20.1], [-0.84, 2.73, 20.1], [-7.99, 4.07, 20.1]], "relaxed_positions_A": [[-0.94, 0.0, 7.36], [-3.13, 1.41, 7.36], [-3.13, 4.05, 7.36], [-0.77, 2.73, 7.02], [-3.89, 2.73, 9.43], [-1.6, 1.42, 9.42], [-1.6, 4.04, 9.41], [-3.98, 0.0, 9.42], [-0.96, 5.46, 11.53], [-3.12, 1.39, 11.55], [-3.12, 4.07, 11.55], [-0.75, 2.73, 11.59], [-3.81, 2.73, 13.7], [-1.65, 1.33, 13.69], [-1.66, 4.13, 13.69], [-4.02, 0.0, 13.69], [-0.96, -0.0, 15.85], [-3.13, 1.37, 15.83], [-3.13, 4.09, 15.83], [-0.77, 2.73, 15.81], [-3.82, 2.73, 17.96], [-1.62, 1.43, 17.98], [-1.62, 4.03, 17.98], [-4.0, -0.0, 18.03], [-5.69, 0.0, 7.36], [-7.88, 1.41, 7.36], [-7.89, 4.05, 7.36], [-5.52, 2.73, 7.02], [-8.65, 2.73, 9.43], [-6.36, 1.42, 9.42], [-6.36, 4.04, 9.41], [-8.73, 0.0, 9.42], [-5.71, 5.46, 11.53], [-7.87, 1.39, 11.55], [-7.87, 4.07, 11.55], [-5.51, 2.73, 11.59], [-8.54, 2.73, 13.7], [-6.39, 1.34, 13.7], [-6.39, 4.12, 13.7], [-8.78, 5.46, 13.68], [-5.69, 5.46, 15.84], [-7.88, 1.37, 15.82], [-7.88, 4.09, 15.82], [-5.51, 2.73, 15.86], [-8.67, 2.73, 18.01], [-6.42, 1.37, 17.96], [-6.42, 4.08, 17.96], [-8.73, 5.46, 17.96], [-3.98, 5.46, 31.43], [-1.61, 1.37, 31.34], [-3.98, 2.73, 31.34], [-1.61, 4.09, 31.34], [-2.41, 2.73, 29.14], [-4.78, 1.35, 29.17], [-2.42, 5.46, 29.17], [-4.78, 4.1, 29.17], [-5.58, 2.73, 26.92], [-3.2, 4.09, 26.92], [-5.58, 5.46, 26.92], [-3.2, 1.36, 26.92], [-4.01, -0.0, 24.67], [-1.63, 1.38, 24.67], [-4.0, 2.73, 24.65], [-1.63, 4.08, 24.67], [-2.4, 2.73, 22.41], [-4.8, 1.36, 22.42], [-2.45, 5.46, 22.46], [-4.8, 4.1, 22.42], [-5.58, 2.73, 20.26], [-3.21, 4.07, 20.16], [-5.64, 5.46, 20.14], [-3.21, 1.38, 20.16], [-8.74, 2.73, 31.43], [-6.37, 4.1, 31.34], [-8.73, 5.46, 31.34], [-6.37, 1.36, 31.34], [-7.17, 5.46, 29.14], [-0.02, 4.08, 29.17], [-7.18, 2.73, 29.17], [-0.02, 1.37, 29.17], [-0.83, 5.46, 26.92], [-7.96, 1.36, 26.92], [-0.83, 2.73, 26.92], [-7.96, 4.09, 26.92], [-8.75, 2.73, 24.67], [-6.39, 4.11, 24.66], [-8.75, 5.46, 24.66], [-6.39, 1.35, 24.66], [-7.18, -0.0, 22.39], [-0.03, 4.09, 22.44], [-7.16, 2.73, 22.43], [-0.03, 1.37, 22.44], [-0.91, -0.0, 20.36], [-7.99, 1.4, 20.17], [-0.82, 2.73, 20.14], [-7.99, 4.06, 20.17]], "largest_force_eV_per_A": 0.016}, "run_times": ["structure search with the learned potential PET-MAD and D3 (96 atoms): 107 s on 16 vCPUs (Intel Xeon).", "r²SCAN+rVV10 relaxation of a slab in our DFT code, 3 runs (48 to 96 atoms): 63 to 243 s each on 16 vCPUs (AMD EPYC, Intel Xeon).", "r²SCAN+rVV10 single point of a slab in our DFT code, 3 runs (48 to 96 atoms): 54 to 360 s each on 16 vCPUs (AMD EPYC, Intel Xeon)."]}